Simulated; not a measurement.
{"step": "RhCl(PF3)2* → RhCl(PF3)* + PF3*", "covered_by": "CH3*, 10 in the cell, or 6.4 a nm²", "face": "Rh(111)", "about": "Part of a network of reactions for the thermal atomic layer deposition of Rh on itself. The slab was cut from the crystal at rev-vdW-DF2's lattice (a = 3.811 Å), and is 6.6 Å thick, with its lowest 50% of atoms held. In rev-vdW-DF2's tests of this slab with Cl, CO and an adatom, a finer k-mesh than the energies' moved an energy of adsorption by up to 0.01 eV (0.6%), a wider cell (where the site was the same) by 0.04 eV (2.1%), and more held layers by 0.06 eV (3.0%), where the percentages are of those energies' mean size. The clean slab has no moment in rev-vdW-DF2, but r²SCAN+rVV10 has a magnetic state that is 3 meV an atom lower, which isn't used.", "method": "Plane-wave PAW DFT in our DFT code. rev-vdW-DF2 made the structures and vibrations, from starts that learned potentials proposed, and r²SCAN+rVV10, optB88-vdW and RPBE are single points on those structures. optB88-vdW is close kin to rev-vdW-DF2, so their agreement shows little. RPBE has no dispersion, so it binds large fragments too weakly, to the slab and to each other. A star marks what is adsorbed. Energies are electronic, with no zero-point energy unless they say so. PET-MAD ran with D3 dispersion. The slab is Rh100, with its lowest 50 atoms held, in a cell of 1.57 nm² by 25 Å, with a dipole correction. Its k-mesh is 2×2 shifted for structures and 3×3 for energies, which are extrapolated from a Gaussian smearing of 0.2 eV. Each energy had a search for lower electronic states. rev-vdW-DF2's also tested for a magnet, and the other methods have spin only where it found one. In a bond or a structure the slab's atoms are marked (s) and the layer's (l), and z is from the slab's highest atom under the layer alone. Atoms count as bonded within 1.22 times the sum of their covalent radii plus 0.1 Å, and hollows of different stacking aren't told apart. Wavenumbers are with the slab held still, so by the reduced mass the stretch of a bond to one of its atoms is too low, by up to about half where that atom is much the lighter. The layer is held still too, so the stretch of a heavy atom's bond to one of its light atoms can be several times too low. The layer's copies are spectators, and whatever the equation names is added to them. Every structure has that same count, which stay whole on the slab but are arranged anew, and its energy is taken against the layer alone, as its own search arranged it, which needn't be the lowest way. What is added can squeeze the spectators into the rest of a small cell, which can cost more than on a wide face at this coverage. Only a metal atom that is added, bare or in a complex, may bond to spectators, and not if one of its ligands is their like. Any other bond to one counts as another species, and so as another step. Whether such a layer would form, or last at a process's temperature, isn't tested here. Each reactant and product is at its lowest found, in a cell of its own with the whole layer. But RhCl(PF3)2* was sought by landing the free molecule, so a lower form may lie behind a barrier. A path may pass through such a form, and the values still count from the given one.", "the_layer_alone_in_rev-vdW-DF2": {"copies_by_their_bonds": {"C to 1 Rh": 5, "C to 3 Rh": 5}}, "search": "The learned potential PET-MAD began 18 scans and 40 guesses with the bonds half made, tried tops in 80 further arrangements of the spectators, and refined the lowest. DFT tried 3 of its lowest paths, and a lower one may exist. Moves between sites, of the spectators too, are taken to be faster than the step.", "known_errors": ["Against 15 barriers of small molecules on Ru, Rh, Ir and NiAl, derived from measurements (three are those of functionals that match molecular beams, one of them RPBE), the mean absolute error was 0.41 eV (46% of the mean size) in rev-vdW-DF2, 0.50 (55%) in r²SCAN+rVV10, 0.35 (39%) in optB88-vdW and 0.16 (18%) in RPBE. On average rev-vdW-DF2 put the 7 from the gas 0.56 eV (77%) too low, the 5 splittings on the surface 0.29 eV (31%) too low and the 3 recombinations 0.28 eV (22%) too high. In rev-vdW-DF2, 29 differences between them of over 0.2 eV (0.87 on average) were 58% off, and 86% had the right sign. So rev-vdW-DF2 missed our pass mark (0.2 eV and 25%, with differences under 50% off and 85% right in sign). RPBE met it. Trends between faces are barely tested. No measured case had a halogen, a precursor or a large ligand, or was on Mo or a silicide.", "In all 26 whole reactions that were checked against tabulated enthalpies (of metal halides, carbonyls and RuO₄), all four methods put the way from the gaseous precursor to the film too far uphill, by a mean 1.6 to 1.9 eV a molecule (47% to 57% of the mean size). Their spread doesn't show this error, and how it's shared among the steps is unknown.", "That check is of clean faces. Among spectators only two values were checked, water's binding among O on Ru and CO's barrier to burning among O on Rh (with 0.44 of a layer, against the measured 0.5), and the mean absolute error was 0.18 eV (20% of the mean size) in rev-vdW-DF2, 0.33 (37%) in r²SCAN+rVV10, 0.18 (21%) in optB88-vdW and 0.27 (30%) in RPBE. These are too few for a pass.", "A lower arrangement may exist. A fragment that is no step's reactant has seldom had such a start.", "Of 161 random states and tops on covered faces, a search twice as long from another seed found one lower by over 0.1 eV for 29 (18%), by 1.12 eV at most, and only a higher one for 25. It found one for 1 of the 2 that had none.", "In 14 random cases with no spin in the narrower cells, VASP's r²SCAN+rVV10 gave the saddles' heights over their two ends within 0.008 eV of this program's on average (1.0% of their mean size), and 0.04 eV at worst."], "outcome": "The top is a saddle that was converged on DFT's forces, with a negative curvature along its mode. DFT relaxations from its two sides gave the structures before and after it. Those could stop at 0.05 eV/Å, so either may be a shelf and no true minimum.", "top_above_the_reactants_eV": {"covered": {"rev-vdW-DF2": 0.84, "r²SCAN+rVV10": 0.77, "optB88-vdW": 0.9, "RPBE": 0.97, "range": "0.20 eV, 23% of their mean size (0.13 eV without RPBE)"}, "clean": {"rev-vdW-DF2": 0.13, "r²SCAN+rVV10": 0.19, "optB88-vdW": 0.13, "RPBE": 0.08}}, "top_above_the_free_molecule_eV": {"covered": {"rev-vdW-DF2": -1.97, "r²SCAN+rVV10": -2.32, "optB88-vdW": -2.23, "RPBE": 0.46, "range": "2.78 eV, 159% of their mean size (0.35 eV without RPBE)", "signs": "differ, but only by RPBE's"}, "clean": {"rev-vdW-DF2": -3.2, "r²SCAN+rVV10": -3.67, "optB88-vdW": -3.27, "RPBE": -1.4}}, "rise_of_the_top_from_the_clean_face_eV": {"rev-vdW-DF2": 1.23, "r²SCAN+rVV10": 1.36, "optB88-vdW": 1.04, "RPBE": 1.87, "range": "0.83 eV, 60% of their mean size (0.32 eV without RPBE)", "signs": "agree"}, "rates": {"about": "By transition-state theory, at kT/h over the highest in free energy of the top and the two sides, with no tunnelling, diffusion or count of equivalent paths. Where two fragments meet, a constant is per site, and is to be multiplied by both coverages. The adsorbate's atoms vibrate harmonically on a rigid slab, with imaginary modes and those under 50 cm⁻¹ raised to that, which understates the entropy of what is loosely bound. They leave out the layer's own vibrations and the entropy of its arrangements. The products apart have no energy here, so no rise to them is counted.", "°C": [200, 300, 400], "forward": {"rev-vdW-DF2_zero_point_change_to_the_top_eV": -0.02, "rev-vdW-DF2_prefactor_over_the_top_at_300_°C_per_s": "3.6e+12", "log10_rate_constant_per_s": {"rev-vdW-DF2": [3.7, 5.3, 6.4], "r²SCAN+rVV10": [4.6, 6.0, 7.0], "optB88-vdW": [3.2, 4.8, 6.0], "RPBE": [2.4, 4.2, 5.5], "range": [2.2, 1.8, 1.5], "range_without_RPBE": [1.4, 1.2, 1.0]}}, "from_the_gas": {"about": "Of an ideal gas that is trapped at every collision, and then either leaves or takes this step, on 15 sites a nm². It assumes a free way to where the path begins, which may be a ready hole in the layer, so the real chance may be orders of magnitude lower.", "collisions_per_site_and_s_at_10_Pa": [4600.0, 4100.0, 3800.0], "log10_chance_per_collision_if_the_way_in_is_free": {"rev-vdW-DF2": [0.0, 0.0, 0.0], "r²SCAN+rVV10": [0.0, 0.0, 0.0], "optB88-vdW": [0.0, 0.0, 0.0], "RPBE": [-11.5, -10.4, -9.7], "range": [11.5, 10.4, 9.7], "range_without_RPBE": [0.0, 0.0, 0.0]}}}, "in_rev-vdW-DF2": {"apart": {"RhCl(PF3)2*": "Rh to 3 Rh; Cl to 1 Rh"}, "along_the_path": {"before": {"eV_against_the_top_on_the_structures_mesh": -0.34, "parting_Rh1–P4_Å": 2.35, "bonded": "Rh to 3 Rh; P to 1 Rh"}, "top": {"eV_against_the_top_on_the_structures_mesh": 0.0, "parting_Rh1–P4_Å": 3.13, "bonded": "Rh to 3 Rh; P to 3 Rh"}, "after": {"eV_against_the_top_on_the_structures_mesh": -0.14, "parting_Rh1–P4_Å": 3.57, "bonded": "Rh to 3 Rh; P to 3 Rh"}}, "at_the_top": {"bonds_to_the_slab_Å": {"Rh1–Rh(s)": [2.52, 2.62, 2.72], "P4–Rh(s)": [2.21, 2.72, 2.95]}, "own_bonds_Å": {"Rh1–Cl2": 2.32, "F3–P4": 1.6, "P4–F5": 1.6, "P4–F6": 1.62, "Rh1–P8": 2.15, "F7–P8": 1.58, "P8–F9": 1.59, "P8–F10": 1.59}, "bader_charge_e": -0.43, "bader_charges_e": {"Rh1": 0.15, "Cl2": -0.48, "F3": -0.8, "P4": 2.27, "F5": -0.81, "F6": -0.81, "F7": -0.78, "P8": 2.43, "F9": -0.8, "F10": -0.81}, "work_function_eV": {"the_layer_alone": 4.37, "with_it": 5.29}, "wavenumbers_cm-1": "73i 39 51 58 65 79 82 100 105 114 131 146 180 193 198 202 259 308 328 346 359 371 490 497 701 744 750 780 798 828", "to_the_nearest_spectators_Å": ["F6–H(l) 2.13", "F5–H(l) 2.19", "F6–H(l) 2.49"], "structure_Å": "Rh1 0.00 0.00 2.03; Cl2 1.33 1.30 3.41; F3 0.88 -2.55 3.21; P4 -0.08 -3.13 2.07; F5 -1.41 -3.05 2.95; F6 0.26 -4.64 2.53; F7 -1.32 -0.64 4.92; P8 -1.54 0.07 3.52; F9 -1.94 1.50 4.07; F10 -3.04 -0.42 3.28; Rh(s) 1.46 0.31 -0.13; Rh(s) 0.10 -2.00 0.19; Rh(s) -1.26 0.33 -0.13; Rh(s) -1.23 -4.32 -0.10; Rh(s) 1.45 -4.31 -0.16; H(l) 2.26 -5.29 2.20; H(l) -3.12 -2.20 1.89; H(l) -0.93 -6.80 2.18"}}, "doubts": ["The barrier to getting through the layer from the gas has no estimate here, and may be what limits this step.", "Some of these results are doubtful; see the notes after them."], "notes_on_the_results": {"doubts": ["On PET-MAD 12 of 64 starts of RhCl(PF3)2* on the clean face broke up, so it may split as it lands. Its state is only the lowest that stayed whole."]}, "run_times": ["a search for a fragment's layers with the learned potential PET-MAD (200 atoms): 8,396 s on 16 vCPUs (Intel Xeon).", "anneals by molecular dynamics, and relaxations with a learned potential, and not DFT (140 atoms): 121 s on one shared H100.", "relaxations with a learned potential, and not DFT (140 atoms): 2 s on one shared H100.", "rev-vdW-DF2 relaxation of a slab in our DFT code, 4 runs (140 atoms): 254 to 382 s each on 16 vCPUs (Intel Xeon).", "rev-vdW-DF2 single point on a slab in our DFT code, with a search for lower electronic states, 4 runs (140 to 150 atoms): 83 to 1,894 s each on 16 vCPUs (AMD EPYC, Intel Xeon).", "a search for a fragment's poses with the learned potential PET-MAD (110 atoms): 782 s on 16 vCPUs (AMD EPYC).", "a search for a step's saddles with the learned potential PET-MAD, 2 runs (110 to 150 atoms): 2,114 to 3,121 s each on 16 vCPUs (AMD EPYC).", "a search for a fragment's poses among spectators with the learned potential PET-MAD (150 atoms): 1,968 s on 16 vCPUs (Intel Xeon).", "rev-vdW-DF2 search for a saddle and its ends in our DFT code, with the learned potential PET-MAD choosing the steps (150 atoms): 6,880 s on 16 vCPUs (Intel Xeon).", "r²SCAN+rVV10 single point on a slab in our DFT code, with a search for lower electronic states, 2 runs (140 to 150 atoms): 596 to 771 s each on 16 vCPUs (AMD EPYC, Intel Xeon).", "optB88-vdW single point on a slab in our DFT code, with a search for lower electronic states, 2 runs (140 to 150 atoms): 125 to 161 s each on 16 vCPUs (AMD EPYC).", "RPBE single point on a slab in our DFT code, with a search for lower electronic states, 2 runs (140 to 150 atoms): 225 to 363 s each on 16 vCPUs (AMD EPYC, Intel Xeon).", "rev-vdW-DF2 force constants of an adsorbate by finite differences in our DFT code, 2 runs (150 atoms): 1,411 to 1,659 s each on 16 vCPUs (AMD EPYC)."]}